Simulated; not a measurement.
{"formula": "Na3HfV2S6", "space_group": "C2/m", "property": "effective masses", "method": {"name": "r²SCAN without spin–orbit coupling or phonons, as the bare bands' conductivity masses, averaged over each edge's carriers at 300 K", "program": "The DFT code and BoltzTraP2 26.3.1"}, "notes": ["A carrier's mass is the harmonic mean over directions.", "The distance to the next band is the least at one k-point, among the states within 0.1 eV of the edge.", "The masses are averaged over magnetic domains.", "The moments are held in their order, which a real crystal may have lost at 300 K. Another order, even of nearly the same energy, can halve or double a heavy mass.", "Values are capped at 50 mₑ. A heavier mass is only rough, and the interpolation's noise can make it far too light.", "The remaining notes are on the crystal's structure and ground state.", "r²SCAN can choose the wrong magnetic order, or give one to a crystal that really has none."], "caution": "Some of these results are doubtful; see the notes after them.", "values": {"electron_mass_mₑ": 16, "electron_masses_by_direction_mₑ": {"at 5° from [101]": 7.5, "along b": 29, "along [10−1]": "over 50"}, "electron_density_of_states_mass_mₑ": 10, "effective_density_of_conduction_states_at_300_K_per_cm3": 8.2e+20, "distance_to_the_next_conduction_band_of_its_spin_eV": 0.85, "hole_mass_mₑ": 4.0, "hole_masses_by_direction_mₑ": {"at 4° from a": 3.1, "along b": 3.6, "at 4° from the normal to the ab plane": 6.4}, "hole_density_of_states_mass_mₑ": 3.2, "effective_density_of_valence_states_at_300_K_per_cm3": 1.5e+20, "distance_to_the_next_valence_band_of_its_spin_eV": 0.03}, "structure": {"cell": {"a": 6.354, "b": 10.772, "c": 6.92, "beta": 107.6}, "sites": [["Na", "2a", 0, 0, 0], ["Na", "4g", 0, 0.3307, 0], ["Hf", "2d", 0, 0.5, 0.5], ["V", "4h", 0, 0.1575, 0.5], ["S", "4i", 0.2371, 0, 0.7185], ["S", "8j", 0.2363, 0.3299, 0.7101]], "relaxed_in": "r²SCAN", "starting_structure": "a calculated one from the Alexandria database"}, "ground_state": {"method": "r²SCAN", "program": "dft", "energy_above_hull_meV_per_atom": 0, "magnetic_order": "antiferromagnetic"}, "notes_on_the_results": {"notes": ["Electrons: 7.55 mₑ at 5° from [101], 29.2 along b and 51 along [10−1], with a harmonic mean of 16.1. Their density-of-states mass, with all bands and valleys, is 10.2 mₑ. At the edge's own wavevector, the next band of its spin lies 1.17 eV higher. Among the states within 0.1 eV of the edge, that vertical distance falls to about 0.85 eV.", "The gap of these bands, 0.45 eV, is well under HSE06's, 1.04, but HSE06 can overstate the gaps of such compounds, so either may be the nearer.", "The real crystal may be a metal, without these band edges.", "The magnetic cell is twice as large as the crystal's primitive cell. That folds the bands, so the next band can be the same one, brought from another wavevector.", "The remaining notes are on the crystal's structure and ground state.", "In its magnetic order, a distortion strains the crystal by up to 0.2% and shifts atoms by up to 0.01 Å, which is averaged out in the structure that is given.", "Without a U, the gap in r²SCAN of a compound with moments on an open d shell can be several times too narrow."], "on_the_method": {"known_error": "We have no test on magnets or on bands as narrow as its electrons' and holes', whose masses depend strongly on the functional, and whose real carriers often hop as small polarons."}}, "run_times": {"this_property": ["r²SCAN single point with band energies, 5 runs (24 atoms, 96 k-points, spin-polarised): from 64 s (bands at 27 k-points) to 2.7 min (bands at 320 k-points) on 16 vCPUs, summing to 8.8 min.", "BoltzTraP2, band interpolation and Boltzmann transport (24 atoms, 12 bands, 356 irreducible k-points): 9 s on 4 vCPUs (AMD EPYC).", "Together these used 2.4 vCPU-hours."]}}